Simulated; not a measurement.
{"formula": "Li6Co2OF11", "space_group": "P1", "property": "band gap", "method": {"name": "HSE06, without phonons or spin–orbit coupling", "program": "dft", "known_error": "In our tests on 44 magnetic insulators of 3d metals, HSE06 missed the measured gap, mostly an edge of absorption, by 0.7 eV on average, and was usually too wide."}, "notes": ["The least direct gap is taken within one spin.", "Excitations within a partly filled d shell can absorb light far below this gap.", "Coordinates of k are in the reciprocal axes of the conventional cell.", "The remaining notes are on the crystal's structure and ground state.", "r²SCAN+U can choose the wrong magnetic order, or give one to a crystal that really has none."], "caution": "The crystal's structure or ground state is in some doubt; see the notes after the results.", "values": {"band_gap_eV": 3.11, "gap_type": "between opposite spins", "valence_top_at": "zone-boundary point k = (0, 0.5, 0)", "conduction_bottom_at": "zone-boundary point k = (0.5, 0.5, 0.5)", "least_direct_gap_eV": 3.17, "least_direct_gap_at": "zone-boundary point k = (0.5, 0.5, 0.5)", "sizes_of_the_largest_moments_within_atomic_spheres_μB": {"Co": 3.15, "O": 0.24, "F": 0.14}}, "structure": {"cell": {"a": 5.069, "b": 5.681, "c": 8.241, "alpha": 71.4, "beta": 88.36, "gamma": 63.91}, "sites": [["Li", "1a", 0, 0, 0], ["Li", "1a", 0.0425, 0.9042, 0.6315], ["Li", "1a", 0.3082, 0.4315, 0.0245], ["Li", "1a", 0.6534, 0.0041, 0.2939], ["Li", "1a", 0.726, 0.4954, 0.6047], ["Li", "1a", 0.7973, 0.4346, 0.2152], ["Co", "1a", 0.2806, 0.4182, 0.4217], ["Co", "1a", 0.5377, 0.9545, 0.8184], ["O", "1a", 0.253, 0.1935, 0.5963], ["F", "1a", 0.2399, 0.2288, 0.2729], ["F", "1a", 0.2732, 0.1732, 0.9317], ["F", "1a", 0.3055, 0.75, 0.8562], ["F", "1a", 0.3053, 0.6573, 0.2205], ["F", "1a", 0.3185, 0.6474, 0.5342], ["F", "1a", 0.714, 0.1977, 0.4352], ["F", "1a", 0.7222, 0.2225, 0.104], ["F", "1a", 0.764, 0.1624, 0.7692], ["F", "1a", 0.7857, 0.7292, 0.7005], ["F", "1a", 0.8231, 0.7189, 0.0227], ["F", "1a", 0.8454, 0.6314, 0.3808]], "relaxed_in": "r²SCAN+U (U = 2.3 eV on Co)", "starting_structure": "a calculated one from the Alexandria database"}, "ground_state": {"method": "r²SCAN+U", "program": "dft", "energy_above_hull_meV_per_atom": 90, "band_gap_eV": 1.69, "magnetic_order": "ferrimagnetic", "kind_of_order_is_decided_in_this_method": false}, "notes_on_the_results": {"notes": ["The valence top is in the majority spin, and the conduction bottom in the other.", "The remaining notes are on the crystal's structure and ground state.", "Another structure of this formula, one from the Materials Project in space group C2, lies 9 meV per atom below the crystal.", "The magnetic order is undecided, since the lowest states are too close to rank with confidence."]}, "run_times": {"this_property": ["HSE06 single point with band energies (20 atoms, 48 k-points, bands at 4 k-points, spin-polarised): 2.5 min on 16 vCPUs (Intel Xeon)."]}}